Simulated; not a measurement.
{"formula": "V6GaP", "space_group": "Pm-3", "property": "optical response and colour of a metal", "method": {"name": "r²SCAN", "program": "dft", "known_error": "In our tests on 21 metals, its reflectance near 633 nm missed the measured one by 4 percentage points in the median, but by 19 to 28 in copper, TiN and AuAl₂, and in an earlier test by 38 in VN."}, "notes": ["The spectrum is that of independent particles, without local fields or spin–orbit coupling. The free electrons' damping isn't calculated, but taken as 0.1 eV. The transitions between bands are smeared by 0.1 eV, and their lifetimes, which would smooth peaks and dips, are left out.", "A reflectance is a flat surface's at normal incidence, and the colour is that of its mirror reflection in daylight. They and ε are means over polarisations. The film is free-standing and has that mean ε, and the sunlight is AM1.5G. The sphere is far smaller than the wavelength, and a value for a range is a mean over photon energy. The dip is the lowest clear local minimum from 390 to 750 nm, and its place is only rough.", "These are the figures of the magnetic order that is given, and can change much with that order. The plasma energy and colour can be far off if the moments are false.", "The lowest plasmon is taken as the first energy at which ε₁ rises through zero with an ε₂ under 2, or under 5 if that zero is sharp. The strongest peak of energy loss can lie far higher. Over 8 eV ε₁ often grazes zero, so the plasmon can be many eV wide, and another zero could have counted. Its energy hasn't been tested against measurement."], "caution": "The crystal's structure or ground state is in some doubt; see the notes after the results.", "values": {"unscreened_plasma_energy_of_free_electrons_eV": 3.55, "lowest_plasmon_eV": 20.19, "interband_onset_eV": null, "reflectance_percent": {"450 nm": 58, "550 nm": 59, "633 nm": 59, "650 nm": 59}, "permittivity_at_633_nm": {"ε1": 2.8, "ε2": 32}, "dip_in_reflectance": {"wavelength_nm": 420, "reflectance_percent": 57}, "interband_ε2": {"0.5 eV": 83, "0.75 eV": 51, "1 eV": 45, "1.25 eV": 45, "1.5 eV": 30, "2 eV": 31, "3 eV": 22, "5 eV": 9.8}, "colour_CIELAB": {"L*": 81, "a*": 1, "b*": 1, "C*": 1}, "sunlight_absorbed_by_an_opaque_piece_percent": 38, "daylight_through_a_10_nm_film_percent": 15, "absorption_of_a_small_sphere_in_water_um2_per_um3": {"400 to 700 nm": 10, "700 to 1350 nm": 3.9}, "mean_interband_ε2_from_800_to_2500_nm": 49}, "structure": {"cell": {"a": 4.679}, "sites": [["V", "6f", 0.2587, 0, 0.5], ["Ga", "1a", 0, 0, 0], ["P", "1b", 0.5, 0.5, 0.5]], "relaxed_in": "r²SCAN", "starting_structure": "a calculated one, made by putting other elements into a structure from the Materials Project or the Crystallography Open Database and relaxing it with the learned potential PET-OMat"}, "ground_state": {"method": "r²SCAN", "program": "dft", "energy_above_hull_meV_per_atom": 44, "magnetic_order": "ferromagnetic", "kind_of_order_is_decided_in_this_method": false}, "notes_on_the_results": {"notes": ["The mean ε₁ first rises through zero at 0.89 eV, but with an ε₂ of 46 that is too damped to count as a plasmon. The lowest zero that is sharp, or has little loss, is the plasmon at 20.19 eV.", "The mean ε₂ of the transitions between bands is already over 1 at 0.3 eV, the lowest energy that is looked at, so no onset is given. A clear window, in which it stays under 1 just above the plasmon, is looked for only where the plasmon lies under 5 eV.", "The absorption of a small sphere of it in water has no strong, clear peak between 0.5 and 5 eV, but rises to 53 μm² per μm³ by 5 eV. The sphere's plasmon needs ε₁ near −3.5 and a small ε₂.", "The remaining notes are on the crystal's structure and ground state.", "The magnetic order is undecided, since the lowest states are too close to rank with confidence. DFT often gives a metal weak moments that the real one lacks, so this one's may not be real."]}, "run_times": {"this_property": ["r²SCAN single point with independent-particle optics (8 atoms, 864 k-points, 112 bands, k·p interpolation between the k-points, spin-polarised): 86 s on 4 vCPUs (AMD EPYC)."]}}